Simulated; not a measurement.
{"formula": "Sc6P2Te3Se", "space_group": "C2/m", "property": "optical response and colour of a metal", "method": {"name": "r²SCAN", "program": "dft", "known_error": "In our tests on 21 metals, its reflectance near 633 nm missed the measured one by 4 percentage points in the median, but by 19 to 28 in copper, TiN and AuAl₂, and in an earlier test by 38 in VN."}, "notes": ["The spectrum is that of independent particles, without local fields or spin–orbit coupling. The free electrons' damping isn't calculated, but taken as 0.1 eV. The transitions between bands are smeared by 0.1 eV, and their lifetimes, which would smooth peaks and dips, are left out.", "A reflectance is a flat surface's at normal incidence, and the colour is that of its mirror reflection in daylight. They and ε are means over polarisations. The film is free-standing and has that mean ε, and the sunlight is AM1.5G. The sphere is far smaller than the wavelength, and a value for a range is a mean over photon energy. The dip is the lowest clear local minimum from 390 to 750 nm, and its place is only rough.", "The lowest plasmon is taken as the first energy at which ε₁ rises through zero with an ε₂ under 2, or under 5 if that zero is sharp. The strongest peak of energy loss can lie far higher. Over 8 eV ε₁ often grazes zero, so the plasmon can be many eV wide, and another zero could have counted. Its energy hasn't been tested against measurement."], "structure": {"cell": {"a": 17.48, "b": 3.93, "c": 8.049, "beta": 105.03}, "sites": [["Sc", "4i", 0.1659, 0, 0.6215], ["Sc", "4i", 0.1779, 0, 0.0597], ["Sc", "4i", 0.484, 0, 0.2579], ["P", "4i", 0.3321, 0, 0.1641], ["Te", "2a", 0, 0, 0], ["Te", "4i", 0.3372, 0, 0.6645], ["Se", "2c", 0, 0, 0.5]], "relaxed_in": "r²SCAN", "starting_structure": "a calculated one from the Alexandria database"}, "values": {"unscreened_plasma_energy_of_free_electrons_eV": 2.4, "least_unscreened_plasma_energy_over_polarisations_eV": 1.62, "polarisation_of_plasmon_and_onset": "in the direction in which the crystal conducts best", "lowest_plasmon_eV": 17.33, "interband_onset_eV": null, "reflectance_percent": {"450 nm": 29, "550 nm": 29, "633 nm": 32, "650 nm": 32}, "permittivity_at_633_nm": {"ε1": 3.8, "ε2": 8.0}, "dip_in_reflectance": {"wavelength_nm": 500, "reflectance_percent": 27}, "interband_ε2": {"0.5 eV": 54, "0.75 eV": 14, "1 eV": 6.6, "1.25 eV": 5.9, "1.5 eV": 9.1, "2 eV": 7.7, "3 eV": 7.0, "5 eV": 9.0}, "colour_CIELAB": {"L*": 61, "a*": 4, "b*": 1, "C*": 4}, "sunlight_absorbed_by_an_opaque_piece_percent": 59, "daylight_through_a_10_nm_film_percent": 51, "width_of_hyperbolic_range_eV": 0.49, "absorption_of_a_small_sphere_in_water_um2_per_um3": {"400 to 700 nm": 13, "700 to 1350 nm": 12}, "mean_interband_ε2_from_800_to_2500_nm": 13}, "ground_state": {"method": "r²SCAN", "program": "dft", "energy_above_hull_meV_per_atom": 27, "magnetic_order": "none"}, "notes_on_the_results": {"notes": ["The free electrons' plasma energy is 2.40 eV (3.1 along b, 2.2 at 41° from c and 1.6 at 26° from a). The plasmon is given for light polarised in the direction in which the crystal conducts best. That polarisation's ε₁ first rises through zero at 1.34 eV, but with an ε₂ of 4.9 that is too damped to count as a plasmon. With such a loss a zero counts only if its width is under a fifth of its energy, and this one's width is 0.45 eV. The lowest zero that is sharp, or has little loss, is the plasmon at 17.33 eV.", "Up to 8 eV, the mean ε₂ of the transitions between bands has local peaks of 11 at 1.6 eV and 11 at 3.9 eV. For light polarised in the direction in which the crystal conducts best, the ε₂ of the transitions between bands is already over 1 at 0.3 eV, the lowest energy that is looked at, so no onset is given. A clear window, in which it stays under 1 just above the plasmon, is looked for only where the plasmon lies under 5 eV.", "At 633 nm, by axis, ε is 2.9 + 7.0i at 28° from a, 3.1 + 6.2i along b and 5.5 + 11i at 13° from c. Depending on the polarisation, the reflectance runs from 28 to 39%, a contrast of 12 points by the unrounded values.", "Between 0.5 and 5 eV, a small sphere of it in water absorbs with its most prominent peak at 1.24 eV, where its cross-section for each volume is 18 μm² per μm³ and ε is −2.9 + 4.1i for the polarisation that absorbs most. By 5 eV that cross-section has risen further, to 48. The sphere's plasmon needs ε₁ near −3.5 and a small ε₂.", "From 0.71 eV to 1.20 eV the crystal is hyperbolic: ε₁ is negative for one polarisation and positive for another, and in both larger in size than ε₂. The loss matters least at 0.88 eV, where ε is −21 + 8.8i along b and 12 + 4.2i at 34° from c. Its lower end is set by the positive ε₁, and just beyond it ε is 5.4 + 5.5i at 34° from c. Its upper end is set by the negative ε₁, and just beyond it ε is −6.0 + 6.0i at 51° from c."]}, "run_times": {"this_property": ["r²SCAN single point with independent-particle optics (12 atoms, 240 k-points, 120-point k-mesh for the optics, 177 bands, k·p interpolation between the k-points): 50 s on 16 vCPUs (AMD EPYC)."]}}